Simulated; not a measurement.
{"formula": "W2C", "space_group": "Pbcn", "property": "a calculation that gave no result", "of": {"calculation": "a search for hops corrected by DFT", "settings": {"ion": "W", "by": "interstitial", "directions": 3}}, "method": {"name": "a search for hops corrected by DFT, for the crystal as relaxed in r²SCAN", "program": "UPET 0.3.1, and the DFT code"}, "caution": "Some of these results are doubtful; see the notes after them.", "structure": {"cell": {"a": 4.716, "b": 6.079, "c": 5.207}, "sites": [["W", "8d", 0.244, 0.1232, 0.0811], ["C", "4c", 0, 0.3788, 0.25]], "relaxed_in": "r²SCAN", "starting_structure": "a calculated one from the Materials Project"}, "ground_state": {"method": "r²SCAN", "program": "dft", "energy_above_hull_meV_per_atom": 110, "magnetic_order": "none"}, "notes_on_the_results": {"notes": ["No barrier is given for interstitial W in all three directions, since one candidate hop's saddle wasn't reached or wasn't sought, and the learned potential's rough energy halfway along it leaves open that this hop gives a lower path. The search ran in the learned potential PET-MAD, in a supercell of 48 atoms that repeats every 9.3 Å, with the crystal's lattice held. The interstitial is neutral, since the crystal is a metal. As the potential relaxes it in this supercell, without DFT, the interstitial can rest in several forms. Form A is at (0.01, 0.21, 0.69), with 4 C at 2.24 to 2.41 Å and 6 W at 2.38 to 2.68 Å. Form B, which is 0.35 eV higher, is a pair of W atoms 2.36 Å apart that share one W site. Form C, which is 0.56 eV higher, is a pair of W atoms 2.38 Å apart that share one W site. In r²SCAN, form A is the lowest, and form B is 0.64 eV higher. Energies are counted from the interstitial's lowest form, and the potential's values, in the same supercell, are in brackets. Those, and the lengths of the hops, come from structures that the potential relaxed and DFT didn't. The interstitial's hops calculated in r²SCAN are one from form A to form B, of 1.41 Å, with its saddle at 0.67 eV (0.59); one from form A to form B, in which 2 atoms move together, by 1.27 and 0.96 Å, at 0.85 eV (0.56); one from form A to form B, in which 3 atoms move together, by 1.94, 1.92 and 0.96 Å, at 0.92 eV (0.62). The potential's own energies, on structures that it relaxed and DFT didn't, give 0.62 eV in this supercell. Taken as they stand, DFT's give a path in all three directions at 0.85 eV. That figure fails a check, so it may be far off, and doesn't count as a value. The path also needs 1 other kind of hop, with a lower saddle, which only the potential calculated. As the potential relaxes it, form A has equivalent places 0.7 Å apart, which the search counts as one. No saddle was sought for the step between them, so if the path needs that step, the barrier may be higher. In the supercell the potential has 0.59 eV for the saddle that limits its own easiest path, and on the same structures, with no atom moved, a second potential, PET-OMat, has 0.72 eV.", "In hindsight, the atoms don't move in step in the hop whose moves are 1.94, 1.92 and 0.96 Å, though they're said to move together. At the top of its path, at least one of them has under a third of the fastest one's pace, for the length of its move."]}, "run_times": {"this_calculation": ["The learned potential PET-MAD, relaxations and nudged elastic bands for an interstitial's hops (49 atoms, at least 10 paths, minima and saddles relaxed again with 289 atoms): 26 min on 16 vCPUs (AMD EPYC).", "The learned potential PET-MAD, finite-difference Hessian to precondition DFT's steps, 5 runs (49 atoms): 33 to 46 s each on 4 vCPUs (AMD EPYC), summing to 3.6 min.", "r²SCAN single point, 19 runs (49 atoms, 96 k-points): 74 s to 1.8 min each on 16 vCPUs (AMD EPYC), summing to 27 min.", "Together these used 14 vCPU-hours."]}}